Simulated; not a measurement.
{"formula": "Ga2Ge2O7", "space_group": "P2_1/c", "property": "Raman spectrum", "method": {"name": "harmonic modes at Γ, from force constants, Born charges and Raman tensors by perturbation theory in r²SCAN, with Placzek's formula for a powder's areas at 532 nm and 300 K, off resonance", "program": "The DFT code, with our own scripts for the modes, their symmetries and their areas", "known_error": "In our tests on 40 insulators, half of 110 measured Raman lines were met within 1.4%, and nine in ten within 7%; the line of largest area was the one that is measured strongest in 8 of 10 crystals (whose spectra we took from memory), and no efficiency was set against a measured one."}, "notes": ["Strongest means of largest area. Widths aren't calculated, and a narrow line may stand taller.", "Only a few kinds of bond are examined in naming a mode's motion, so it may also stretch others.", "Wavevectors q are in the reciprocal axes of the conventional cell.", "The remaining notes are on the crystal's structure and ground state.", "The gap in r²SCAN is typically 20 to 30% too narrow, by our tests."], "caution": "Some of these results are doubtful; see the notes after them.", "values": {"lines_allowed_by_symmetry": 30, "strongest_line_cm-1": 350, "strongest_line_percent_of_area": 20, "strongest_line_efficiency_1e-9_per_cm_per_sr": 64, "total_efficiency_1e-9_per_cm_per_sr": 320, "lines": [{"frequency_cm-1": 81, "symmetry": "Ag", "area_percent_of_strongest": 4, "kinetic_energy_and_motion": "Ga 48%, Ge 33%, O 19%"}, {"frequency_cm-1": 97, "symmetry": "Ag", "area_percent_of_strongest": 28, "kinetic_energy_and_motion": "Ga 74%, O 21%"}, {"frequency_cm-1": 135, "symmetry": "Bg", "area_percent_of_strongest": 2, "kinetic_energy_and_motion": "O 68%, Ge 29%"}, {"frequency_cm-1": 139, "symmetry": "Ag", "area_percent_of_strongest": 4, "kinetic_energy_and_motion": "O 55%, Ge 35%"}, {"frequency_cm-1": 150, "symmetry": "Bg", "area_percent_of_strongest": 1, "kinetic_energy_and_motion": "Ga 87%"}, {"frequency_cm-1": 169, "symmetry": "Ag", "area_percent_of_strongest": 21, "kinetic_energy_and_motion": "Ga 49%, O 35%, Ge 16%"}, {"frequency_cm-1": 193, "symmetry": "Bg", "area_percent_of_strongest": 7, "kinetic_energy_and_motion": "Ga 72%, O 26%"}, {"frequency_cm-1": 210, "symmetry": "Bg", "area_percent_of_strongest": 3, "kinetic_energy_and_motion": "Ge 48%, Ga 39%"}, {"frequency_cm-1": 258, "symmetry": "Bg", "area_percent_of_strongest": 1, "kinetic_energy_and_motion": "Ge 43%, O 39%, Ga 18%"}, {"frequency_cm-1": 267, "symmetry": "Ag", "area_percent_of_strongest": 4, "kinetic_energy_and_motion": "O 50%, Ge 25%, Ga 25%"}, {"frequency_cm-1": 297, "symmetry": "Ag", "area_percent_of_strongest": 72, "kinetic_energy_and_motion": "O 76%, Ge 18%"}, {"frequency_cm-1": 308, "symmetry": "Ag", "area_percent_of_strongest": 15, "kinetic_energy_and_motion": "O 45%, Ga 28%, Ge 27%"}, {"frequency_cm-1": 313, "symmetry": "Bg", "area_percent_of_strongest": 9, "kinetic_energy_and_motion": "O 69%, Ge 27%"}, {"frequency_cm-1": 330, "symmetry": "Bg", "area_percent_of_strongest": 3, "kinetic_energy_and_motion": "O 56%, Ga 28%, Ge 15%"}, {"frequency_cm-1": 350, "symmetry": "Ag", "area_percent_of_strongest": 100, "kinetic_energy_and_motion": "O 55%, Ge 31%"}, {"frequency_cm-1": 350, "symmetry": "Bg", "area_percent_of_strongest": "<1", "kinetic_energy_and_motion": "O 46%, Ge 36%, Ga 18%"}, {"frequency_cm-1": 381, "symmetry": "Bg", "area_percent_of_strongest": 3, "kinetic_energy_and_motion": "O 50%, Ge 48%"}, {"frequency_cm-1": 411, "symmetry": "Ag", "area_percent_of_strongest": 27, "kinetic_energy_and_motion": "O 53%, Ge 39%"}, {"frequency_cm-1": 434, "symmetry": "Ag", "area_percent_of_strongest": 5, "kinetic_energy_and_motion": "O 67%, Ge 26%; stretches Ga–O"}, {"frequency_cm-1": 469, "symmetry": "Ag", "area_percent_of_strongest": 11, "kinetic_energy_and_motion": "O 82%; stretches Ga–O"}, {"frequency_cm-1": 510, "symmetry": "Bg", "area_percent_of_strongest": "<1", "kinetic_energy_and_motion": "O 80%; stretches Ga–O"}, {"frequency_cm-1": 538, "symmetry": "Ag", "area_percent_of_strongest": 59, "kinetic_energy_and_motion": "O 72%, Ga 15%; stretches Ga–O"}, {"frequency_cm-1": 566, "symmetry": "Bg", "area_percent_of_strongest": 1, "kinetic_energy_and_motion": "O 87%; stretches Ga–O"}, {"frequency_cm-1": 598, "symmetry": "Bg", "area_percent_of_strongest": "<1", "kinetic_energy_and_motion": "O 92%; stretches Ga–O"}, {"frequency_cm-1": 679, "symmetry": "Ag", "area_percent_of_strongest": "<1", "kinetic_energy_and_motion": "O 86%; stretches Ge–O"}, {"frequency_cm-1": 773, "symmetry": "Bg", "area_percent_of_strongest": 2, "kinetic_energy_and_motion": "O 86%; stretches Ge–O"}, {"frequency_cm-1": 812, "symmetry": "Bg", "area_percent_of_strongest": 15, "kinetic_energy_and_motion": "O 91%; stretches Ge–O"}, {"frequency_cm-1": 830, "symmetry": "Ag", "area_percent_of_strongest": 28, "kinetic_energy_and_motion": "O 90%; stretches Ge–O"}, {"frequency_cm-1": 872, "symmetry": "Bg", "area_percent_of_strongest": 6, "kinetic_energy_and_motion": "O 91%; stretches Ge–O"}, {"frequency_cm-1": 874, "symmetry": "Ag", "area_percent_of_strongest": 59, "kinetic_energy_and_motion": "O 94%; stretches Ge–O and Ga–O"}], "optical_modes_by_where_symmetry_allows_them": {"Raman": "15Ag + 15Bg", "infrared": "17Au + 16Bu"}, "mean_electronic_permittivity": 3.35}, "structure": {"cell": {"a": 4.984, "b": 9.688, "c": 5.583, "beta": 103.08}, "sites": [["Ga", "4e", 0.3407, 0.1859, 0.6564], ["Ge", "4e", 0.1577, 0.6033, 0.323], ["O", "2a", 0, 0, 0], ["O", "4e", 0.1005, 0.2186, 0.3253], ["O", "4e", 0.3073, 0.5012, 0.1384], ["O", "4e", 0.42, 0.7096, 0.5006]], "relaxed_in": "r²SCAN", "starting_structure": "a calculated one from the Alexandria database"}, "ground_state": {"method": "r²SCAN", "program": "dft", "energy_above_hull_meV_per_atom": 56, "magnetic_order": "none"}, "notes_on_the_results": {"notes": ["The line at 297 cm⁻¹ is 72% as strong as the strongest, so the calculation's error could make them change places.", "In the vibration at 350 cm⁻¹, with the largest move of an atom taken as 0.1 Å, the first-order changes of length include 0.00 to +0.03 Å for Ge–O (1.72 to 1.78 Å long, and changing most at 1.72) and −0.08 to +0.06 Å for Ga–O (1.82 to 2.03 Å long, and changing most at 2.03).", "For the three strongest lines, the sites with at least 15% of the kinetic energy are: Ge (31%), O4 (26%) and O3 (21%) in the Ag line at 350 cm⁻¹; O2 (43%), O3 (31%) and Ge (18%) in the Ag line at 297 cm⁻¹; O3 (74%) in the Ag line at 874 cm⁻¹. An element's sites are numbered in the structure's order.", "Its harmonic spectrum, by frozen waves, has a mode of 32i cm⁻¹ at q = (1/2, 0, 0), so the crystal may distort at 0 K, and all of this is for the undistorted structure.", "The remaining notes are on the crystal's structure and ground state.", "Another structure of this formula, one built by analogy in space group C2/c, lies 20 meV per atom below the crystal."]}, "run_times": {"this_property": ["r²SCAN DFPT Γ-point phonons, permittivity and Born charges with their ground state (22 atoms, 40 k-points, further k-points of its own for the field's response): 81 s on 16 vCPUs (AMD EPYC).", "r²SCAN DFPT Raman tensors and χ⁽²⁾ with their ground state (22 atoms, 24 k-points, 75-point k-mesh for the density and further k-points of its own for the field's response): 4.5 min on 16 vCPUs (AMD EPYC).", "Together these used 93 vCPU-minutes."]}}